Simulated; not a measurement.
{"material": "amorphous SiO₂/largely crystalline HfO₂ with an oxide layer of 75% Mo and 25% Gd", "family": "dipole layers between amorphous silica and largely crystalline hafnia", "design": {"dopant": "Mo", "codopant": "Gd", "share": 25}, "added_cations_1e14_per_cm2": {"Gd": 1.81, "Mo": 5.44}, "method": "Learned potentials made this structure. NEP89 quenched the two films, and PET-MAD relaxed them, and then, with every mass set to 25 u, melted the middle of the stack at 5000 K, held it at 3200 K for 4.5 ps, cooled it to 1400 K in 9 ps and then to 100 K, and relaxed it. r²SCAN in VASP at 420 eV (PAW, Γ point, dipole correction) then relaxed it for up to 12 steps, towards 0.12 eV/Å. Atoms tagged 0 stayed where the potentials put them, and those tagged 2 moved as one body. A threshold shift is the vacuum step of a blank, which is the same stack with a layer of HfO₂, less this stack's. The learned potential is poor for open 4f shells, so it melted Y in place of Gd, and only the DFT relaxation tells the two apart. There Gd is trivalent, with its 4f electrons held in the core, so their levels are left out of the gap. Our DFT code has no PAW file of Eu, Gd or Yb with 4f in the core, so VASP calculated these cells. The undoped ones are our DFT code's.", "check_against_measurements": "This method missed its check: for six elements, differences between mean shifts were 0.32 V off, where 0.25 was allowed and predicting no change gives 0.44. That supports a large change's direction, and not its size. The other quantities are unchecked. Measured with Gd alone, in other stacks: about −0.35 V from a cap of unknown dose, though +0.11 V without the gate's silicon overlayer (Caraveo-Frescas et al., Applied Physics Letters, 2012). No measured shift was compared for Mo.", "limits": "There is no silicon channel, gate metal or fixed charge, and the layer was put at the interface by hand. The potentials have no explicit long-range electrostatics. PET-MAD's energies favour large dipoles more than r²SCAN's do, so it probably exaggerates differences between layers. The slab's free faces can set its gap. The melt's height is fixed by an assumed volume for each oxide, which the added thickness mostly repeats.", "note": "This is one small glass. Its step scatters from glass to glass by 0.6 to 1.2 V, depending on the layer, so only the mean of many is a prediction. A state's shares are of its weight inside VASP's PAW spheres, and another division would give other shares.", "zero_of_the_shifts": "The blank only adds HfO₂ to HfO₂, which should shift nothing, yet its vacuum step lies 0.26 ± 0.05 V from that of the stack with no layer, for an unknown cause. So the zero of these shifts is unsure by about that much, and those from the blank were mostly more negative than the measured ones.", "threshold_shift_of_all_cells_V": {"mean": -0.372, "standard_error": 0.076, "cells": 127, "mean_from_the_stack_with_no_layer": -0.111}, "r2SCAN": {"vacuum_step_hafnia_less_silica_eV": -0.408, "slab_gap_eV": 1.896, "highest_filled_state_shares": {"O": 0.92, "Si": 0.0, "Hf": 0.08, "Mo": 0.0, "Gd": 0.0}, "lowest_empty_state_shares": {"O": 0.22, "Si": 0.0, "Hf": 0.04, "Mo": 0.7, "Gd": 0.03}, "threshold_shift_V": -0.36, "largest_force_left_eV_per_angstrom": 0.32, "dopants": {"Gd": {"effective_coordination_number": 6.34, "oxygen_bond_angstrom": 2.347, "share_of_its_oxygens_on_Si": 0.25, "share_of_its_oxygens_on_Hf": 0.58}, "Mo": {"effective_coordination_number": 3.97, "oxygen_bond_angstrom": 1.796, "share_of_its_oxygens_on_Si": 0.08, "share_of_its_oxygens_on_Hf": 0.52}}, "Si_O_Si_bridges": 46, "oxygens_on_one_Si": 4, "O_O_bonds": 0}, "structure_from_the_learned_potentials": {"cell_angstrom": [10.5, 10.5, 31.0], "elements": "O Si Si O O Si Si O O Si O O O O O O Si Si O O O O O Si O O O O O Si O O Si Si Si O O O O O Si O Si O O Si O Si O O O O O O Si Si Si O Si O Si O O O O O Si Si Si O O O O O Hf O O O O O Hf O Hf O Hf O O O O Hf O O O O O Hf O Hf Hf O Hf O O Hf Hf O O O O Hf O O Hf O O Hf Hf O Hf Hf O Hf Hf O O O Hf O O O O Hf O Hf O O Hf Hf O O O O O O O O Mo O Gd O O O O O O O O O O Mo Mo Mo O Gd O O O Mo O O Mo O O", "tags": "10001001011011011111001100001111101001110010110010011001110010110010011122221221212122121122222112222121121211221221121211111121211221122211111111111111111111111111111111111", "positions_angstrom": [[0.998, 3.869, 10.941], [0.858, 0.258, 6.849], [0.683, 7.931, 6.501], [0.767, 7.976, 8.132], [6.611, 10.282, 12.369], [5.648, 7.048, 6.756], [1.409, 3.101, 6.914], [4.505, 5.924, 12.645], [6.904, 7.275, 5.704], [3.13, 0.978, 11.888], [0.194, 8.726, 12.382], [8.52, 2.298, 8.377], [3.99, 6.419, 16.14], [4.426, 0.289, 11.203], [2.857, 6.079, 8.221], [2.338, 10.251, 12.605], [2.89, 6.076, 12.529], [7.69, 0.939, 12.109], [8.384, 8.118, 11.313], [1.936, 8.804, 10.442], [10.346, 3.455, 6.656], [1.143, 9.414, 5.967], [3.385, 2.21, 12.938], [9.522, 9.25, 11.414], [4.306, 6.373, 6.1], [8.108, 4.556, 7.155], [7.948, 8.412, 7.788], [8.141, 2.042, 5.904], [9.104, 0.196, 11.973], [7.919, 2.808, 9.815], [9.691, 5.84, 11.51], [2.439, 6.069, 10.96], [5.43, 6.637, 11.517], [8.178, 8.204, 6.168], [5.614, 9.7, 11.234], [1.36, 10.481, 8.372], [1.685, 6.778, 5.973], [2.316, 1.639, 10.662], [6.31, 9.533, 9.773], [2.406, 7.575, 12.955], [8.206, 0.493, 6.457], [6.148, 6.028, 7.904], [10.102, 4.256, 11.681], [6.993, 0.261, 7.552], [2.359, 4.83, 13.482], [1.78, 8.813, 12.089], [1.627, 2.932, 8.501], [8.802, 3.104, 6.98], [9.984, 9.499, 9.893], [5.395, 8.51, 7.485], [6.852, 3.969, 9.406], [9.03, 3.411, 10.8], [4.826, 6.259, 10.058], [9.749, 0.4, 6.971], [2.838, 5.842, 6.627], [2.073, 3.098, 10.025], [8.353, 6.537, 10.953], [6.942, 6.099, 11.642], [6.639, 9.308, 8.22], [1.596, 1.596, 6.281], [2.882, 3.282, 14.053], [2.412, 4.269, 6.341], [5.2, 8.228, 11.724], [7.226, 1.674, 10.739], [9.667, 7.594, 5.978], [8.064, 9.692, 5.462], [3.386, 5.614, 9.703], [0.899, 9.18, 9.222], [7.376, 5.182, 8.472], [8.306, 6.154, 9.374], [1.641, 2.829, 14.933], [3.431, 3.997, 9.885], [4.625, 6.563, 23.726], [4.295, 8.313, 25.537], [3.146, 10.063, 25.111], [7.104, 4.813, 25.491], [0.316, 6.616, 16.353], [9.548, 8.316, 25.534], [7.147, 10.066, 23.532], [7.074, 9.157, 16.563], [0.483, 1.313, 24.005], [5.996, 6.439, 19.911], [5.74, 4.812, 24.013], [1.966, 4.606, 17.152], [3.15, 3.063, 25.109], [1.852, 4.818, 25.487], [3.115, 0.709, 19.297], [7.152, 6.557, 23.53], [5.735, 2.773, 19.994], [7.045, 10.023, 21.454], [4.623, 3.063, 23.718], [4.621, 10.066, 23.727], [9.874, 6.567, 23.721], [1.85, 1.313, 25.477], [9.547, 4.818, 25.538], [10.063, 8.288, 20.243], [5.998, 8.195, 21.853], [8.403, 6.564, 25.114], [5.738, 1.315, 24.016], [9.545, 1.309, 25.533], [8.401, 3.064, 25.119], [6.428, 5.032, 15.574], [1.897, 3.067, 23.525], [9.872, 4.849, 20.145], [7.383, 6.606, 21.387], [7.153, 3.064, 23.533], [8.56, 0.563, 18.16], [9.873, 3.067, 23.729], [0.603, 1.695, 21.719], [2.081, 2.881, 18.022], [9.867, 10.063, 23.716], [7.106, 8.313, 25.483], [2.139, 6.621, 21.36], [1.897, 10.06, 23.524], [1.902, 6.563, 23.525], [7.304, 3.003, 21.406], [4.739, 8.083, 20.041], [4.292, 1.318, 25.537], [10.458, 10.266, 17.452], [3.149, 6.562, 25.112], [0.705, 4.862, 21.798], [2.017, 3.234, 21.439], [4.738, 4.75, 20.075], [3.47, 1.702, 21.75], [0.654, 8.024, 21.846], [4.958, 4.42, 17.906], [0.488, 4.817, 24.01], [3.307, 4.868, 21.568], [1.854, 8.315, 25.481], [0.873, 6.674, 19.61], [0.487, 1.611, 17.984], [8.401, 10.063, 25.113], [7.103, 1.318, 25.492], [10.062, 1.546, 20.035], [8.485, 4.901, 21.627], [4.294, 4.809, 25.532], [0.487, 8.317, 24.006], [5.735, 8.314, 24.013], [7.05, 1.383, 16.111], [6.076, 1.356, 21.956], [6.0, 4.687, 21.764], [5.08, 10.171, 20.533], [3.932, 8.699, 18.256], [9.122, 3.186, 15.778], [3.361, 8.12, 21.375], [8.471, 8.451, 21.453], [4.405, 1.358, 20.319], [9.724, 8.406, 18.036], [2.365, 6.824, 17.656], [0.826, 3.346, 19.721], [8.801, 6.616, 19.673], [4.166, 3.614, 15.004], [3.494, 6.346, 19.487], [4.204, 9.823, 15.675], [10.1, 4.01, 13.243], [6.919, 9.191, 19.357], [8.399, 0.97, 21.081], [1.781, 9.488, 17.051], [8.024, 6.634, 16.566], [9.394, 6.594, 17.513], [8.455, 1.695, 15.194], [3.546, 10.25, 17.148], [9.623, 0.389, 15.599], [0.358, 4.492, 15.161], [3.31, 3.183, 19.645], [8.743, 3.145, 19.929], [7.863, 1.874, 13.437], [4.873, 4.875, 16.18], [3.107, 1.499, 16.895], [9.668, 4.886, 18.026], [6.975, 10.22, 17.857], [5.339, 0.512, 17.976], [0.114, 10.115, 19.597]]}, "structure_after_r2SCAN": {"cell_angstrom": [10.5, 10.5, 31.0], "elements": "O Si Si O O Si Si O O Si O O O O O O Si Si O O O O O Si O O O O O Si O O Si Si Si O O O O O Si O Si O O Si O Si O O O O O O Si Si Si O Si O Si O O O O O Si Si Si O O O O O Hf O O O O O Hf O Hf O Hf O O O O Hf O O O O O Hf O Hf Hf O Hf O O Hf Hf O O O O Hf O O Hf O O Hf Hf O Hf Hf O Hf Hf O O O Hf O O O O Hf O Hf O O Hf Hf O O O O O O O O Mo O Gd O O O O O O O O O O Mo Mo Mo O Gd O O O Mo O O Mo O O", "tags": "10001001011011011111001100001111101001110010110010011001110010110010011122221221212122121122222112222121121211221221121211111121211221122211111111111111111111111111111111111", "positions_angstrom": [[0.93, 3.856, 10.922], [0.858, 0.258, 6.849], [0.683, 7.931, 6.501], [0.767, 7.976, 8.132], [6.522, 10.309, 12.344], [5.648, 7.048, 6.756], [1.409, 3.101, 6.914], [4.421, 5.924, 12.603], [6.904, 7.275, 5.704], [3.074, 0.976, 11.888], [0.144, 8.758, 12.382], [8.52, 2.298, 8.377], [4.254, 6.808, 15.453], [4.332, 0.248, 11.178], [2.857, 6.079, 8.221], [2.276, 10.279, 12.643], [2.816, 6.122, 12.457], [7.58, 0.957, 11.978], [8.41, 8.01, 11.335], [1.921, 8.84, 10.46], [10.346, 3.455, 6.656], [1.143, 9.414, 5.967], [3.312, 2.224, 12.918], [9.46, 9.225, 11.397], [4.306, 6.373, 6.1], [8.108, 4.556, 7.155], [7.948, 8.412, 7.788], [8.141, 2.042, 5.904], [8.983, 0.165, 11.913], [7.851, 2.75, 9.777], [9.552, 5.615, 11.726], [2.373, 6.125, 10.895], [5.392, 6.627, 11.507], [8.178, 8.204, 6.168], [5.546, 9.686, 11.221], [1.36, 10.481, 8.372], [1.685, 6.778, 5.973], [2.253, 1.628, 10.664], [6.272, 9.49, 9.772], [2.343, 7.595, 12.94], [8.206, 0.493, 6.457], [6.148, 6.028, 7.904], [10.028, 4.032, 11.716], [6.993, 0.261, 7.552], [2.251, 4.845, 13.331], [1.726, 8.854, 12.1], [1.627, 2.932, 8.501], [8.802, 3.104, 6.98], [9.967, 9.463, 9.886], [5.395, 8.51, 7.485], [6.852, 3.969, 9.406], [8.98, 3.24, 10.796], [4.799, 6.244, 10.047], [9.749, 0.4, 6.971], [2.838, 5.842, 6.627], [2.033, 3.088, 10.032], [8.329, 6.424, 11.03], [6.878, 6.047, 11.647], [6.639, 9.308, 8.22], [1.596, 1.596, 6.281], [2.95, 3.398, 13.973], [2.412, 4.269, 6.341], [5.159, 8.21, 11.722], [7.105, 1.548, 10.537], [9.667, 7.594, 5.978], [8.064, 9.692, 5.462], [3.357, 5.613, 9.695], [0.899, 9.18, 9.222], [7.376, 5.182, 8.472], [8.339, 6.08, 9.434], [1.811, 3.058, 15.054], [3.384, 4.002, 9.935], [4.982, 6.934, 22.998], [4.652, 8.684, 24.809], [3.504, 10.434, 24.383], [7.461, 5.184, 24.762], [0.512, 7.057, 15.728], [9.905, 8.687, 24.806], [7.504, 10.438, 22.803], [7.405, 9.467, 15.891], [0.84, 1.684, 23.276], [6.355, 6.819, 19.225], [6.097, 5.184, 23.284], [2.253, 5.068, 16.661], [3.507, 3.434, 24.38], [2.209, 5.19, 24.759], [3.428, 1.092, 18.607], [7.51, 6.928, 22.801], [6.105, 3.158, 19.271], [7.396, 10.401, 20.748], [4.98, 3.434, 22.99], [4.978, 10.437, 22.998], [10.231, 6.938, 22.993], [2.208, 1.684, 24.749], [9.904, 5.19, 24.809], [10.425, 8.688, 19.589], [6.36, 8.572, 21.144], [8.76, 6.935, 24.386], [6.095, 1.687, 23.287], [9.902, 1.68, 24.804], [8.758, 3.436, 24.391], [6.664, 5.454, 14.676], [2.254, 3.438, 22.796], [10.243, 5.201, 19.468], [7.734, 6.98, 20.694], [7.51, 3.435, 22.804], [8.92, 0.889, 17.563], [10.23, 3.438, 23.0], [0.981, 2.063, 21.026], [2.409, 3.22, 17.309], [10.224, 10.435, 22.988], [7.463, 8.684, 24.754], [2.505, 6.997, 20.667], [2.254, 10.432, 22.796], [2.259, 6.934, 22.796], [7.65, 3.375, 20.693], [5.101, 8.453, 19.369], [4.649, 1.689, 24.808], [10.792, 10.663, 16.796], [3.506, 6.934, 24.384], [1.068, 5.232, 21.084], [2.395, 3.601, 20.724], [5.093, 5.133, 19.365], [3.851, 2.115, 21.031], [1.023, 8.4, 21.153], [5.472, 4.935, 17.214], [0.845, 5.189, 23.282], [3.659, 5.231, 20.847], [2.211, 8.686, 24.753], [1.211, 7.096, 18.937], [0.817, 1.97, 17.375], [8.758, 10.434, 24.385], [7.461, 1.689, 24.764], [10.415, 1.906, 19.375], [8.838, 5.283, 20.913], [4.651, 5.18, 24.803], [0.844, 8.688, 23.278], [6.093, 8.686, 23.284], [7.445, 1.597, 15.565], [6.426, 1.735, 21.227], [6.356, 5.057, 21.045], [5.414, 10.538, 19.854], [4.258, 9.06, 17.599], [9.11, 3.616, 15.595], [3.724, 8.486, 20.698], [8.819, 8.824, 20.752], [4.762, 1.727, 19.591], [9.989, 8.838, 17.384], [2.646, 7.297, 17.002], [1.19, 3.707, 19.038], [9.159, 6.99, 19.0], [4.329, 3.883, 14.652], [3.85, 6.734, 18.808], [4.56, 10.144, 15.016], [10.119, 3.552, 13.246], [7.246, 9.548, 18.683], [8.754, 1.341, 20.402], [2.092, 9.871, 16.373], [8.22, 6.939, 16.039], [9.626, 7.035, 16.944], [8.77, 2.195, 14.641], [3.887, 10.586, 16.488], [10.007, 0.931, 14.991], [0.435, 4.788, 15.092], [3.696, 3.572, 18.882], [9.117, 3.515, 19.25], [7.746, 2.148, 13.036], [5.199, 5.308, 15.5], [3.558, 1.844, 16.254], [10.057, 5.288, 17.352], [7.326, 10.572, 17.159], [5.68, 0.837, 17.345], [0.487, 10.483, 18.935]]}, "run_times": ["melt and quench of 2 cells with the learned potential PET-MAD, 64 runs (173 atoms): 2,677 to 6,083 s each on 4 vCPUs (AMD EPYC, Intel Xeon).", "r²SCAN relaxation in VASP, 128 runs (173 atoms): 1,698 to 10,120 s each on 16 vCPUs (AMD EPYC, Intel Xeon).", "HSE06 single point in VASP, 4 runs (173 atoms): 1,449 to 2,208 s each on 16 vCPUs (AMD EPYC, Intel Xeon)."]}